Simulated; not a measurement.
{"formula": "CaAlAsO", "space_group": "P6_3mc", "property": "Pockels effect", "method": {"name": "r²SCAN perturbation theory for χ⁽²⁾, the Raman tensors, the Born charges and the vibrations at Γ, in a clamped cell at 0 K and at low optical frequency", "program": "The DFT code for χ⁽²⁾, the Raman tensors and the refractive indices for the vibrations, the Born charges and the clamped permittivity for the crystal's structure, with our own scripts for combining those by Veithen, Gonze and Ghosez's formula", "known_error": "In our tests on ten bulk crystals with gaps over 1.5 eV in r²SCAN, a main entry was typically 16% from the measured one and 0.6 to 1.3 times it, but three or four times off against films of AlN and GaN, and other entries were rougher."}, "notes": ["r is in Voigt's notation, with x along a and z along c. Symmetry gives the entries that aren't listed, and all change sign in the inverted crystal.", "Each largest value is over all polarisations of the light and directions of the field. The field's sense, which isn't given, is the one that makes r positive, and its parts' signs follow that.", "A field E changes the refractive index n by −n³rE/2.", "The remaining notes are on the crystal's structure and ground state.", "The gap in r²SCAN is typically 20 to 30% too narrow, by our tests."], "values": {"largest_r_pm_per_V": 1.45, "largest_n3r_pm_per_V": 23.2, "largest_n3r_over_the_permittivity_along_the_field_pm_per_V": 2.16, "of_the_largest_r": {"light_polarised": "at θ = 67° from z, at any φ", "field": "at θ = 34° from z and at the light's φ", "electrons_part_pm_per_V": 0.42, "ions_part_pm_per_V": 1.04, "clamped_permittivity_along_the_field": 11.1, "vibrations_that_give_most": [{"frequency_cm-1": 176, "part_pm_per_V": 1.13, "kinetic_energy": "63% on Ca and 37% on As"}, {"frequency_cm-1": 320, "part_pm_per_V": -0.44, "kinetic_energy": "44% on Al, 28% on O, 16% on As and 11% on Ca"}, {"frequency_cm-1": 144, "part_pm_per_V": 0.21, "kinetic_energy": "59% on Ca and 30% on As"}]}, "of_the_largest_n3r": {"light_polarised": "at θ = 90° from z, at any φ", "field": "along c", "refractive_index": 2.53, "r_pm_per_V": 1.43, "electrons_part_pm_per_V": 0.28, "ions_part_pm_per_V": 1.15, "vibrations_that_give_most": [{"frequency_cm-1": 176, "part_pm_per_V": 1.56, "kinetic_energy": "63% on Ca and 37% on As"}, {"frequency_cm-1": 320, "part_pm_per_V": -0.51, "kinetic_energy": "44% on Al, 28% on O, 16% on As and 11% on Ca"}]}, "r_pm_per_V": {"r13": 1.43, "r51": 1.13, "r33": -0.05}, "electrons_parts_pm_per_V": {"r13": 0.28, "r51": 0.39, "r33": 0.49}, "ions_parts_pm_per_V": {"r13": 1.15, "r51": 0.74, "r33": -0.54}, "refractive_indices_for_light_polarised": {"across c": 2.53, "along c": 2.15}}, "structure": {"cell": {"a": 3.898, "c": 11.277}, "sites": [["Ca", "2b", "1/3", "2/3", 0], ["Al", "2a", 0, 0, 0.2195], ["As", "2b", "1/3", "2/3", 0.3025], ["O", "2a", 0, 0, 0.0642]], "relaxed_in": "r²SCAN", "starting_structure": "a calculated one from the Alexandria database"}, "ground_state": {"method": "r²SCAN", "program": "dft", "energy_above_hull_meV_per_atom": 44, "magnetic_order": "none"}, "notes_on_the_results": {"notes": ["The electrons' response keeps r²SCAN's own gap, which is about 2.5 eV on its k-mesh, though a mesh can miss the band edges. The cell is clamped, as above its acoustic resonances, so the part that a piezoelectric strain adds is left out.", "The ratio of n³r to the clamped permittivity along the field is largest for about the same light and field as n³r. That permittivity is 10.7.", "The structure was relaxed with older ones. The vibrations and the Born charges have the older ones too."]}, "run_times": {"this_property": ["r²SCAN DFPT Γ-point phonons, permittivity and Born charges with their ground state (8 atoms, 147 k-points, 484-point k-mesh for the density and further k-points of its own for the field's response): 39 s on 16 vCPUs (AMD EPYC).", "r²SCAN DFPT Raman tensors and χ⁽²⁾ with their ground state (8 atoms, 72 k-points, further k-points of its own for the field's response): 2.9 min on 16 vCPUs (Intel Xeon).", "Together these used 57 vCPU-minutes."]}}